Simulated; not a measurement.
{"formula": "MgMnSnO4", "space_group": "Imma", "property": "band gap", "method": {"name": "HSE06, without phonons or spin–orbit coupling, but for the values that name the coupling", "program": "dft", "known_error": "In our tests on eight chalcogenides of divalent manganese, HSE06 missed the measured gap by 0.3 eV on average, and was about 1 eV too narrow in the one oxide."}, "notes": ["Excitations within a partly filled d shell can absorb light far below this gap.", "That is with the moments along c, and is only an estimate, since a magnet's band edges may be other states in the two methods.", "The remaining notes are on the crystal's structure and ground state.", "r²SCAN+U can choose the wrong magnetic order, or give one to a crystal that really has none."], "values": {"band_gap_eV": 2.88, "gap_type": "direct", "valence_top_at": "Γ", "conduction_bottom_at": "Γ", "least_direct_gap_eV": 2.88, "band_gap_with_spin_orbit_eV": 2.88, "sizes_of_the_largest_moments_within_atomic_spheres_μB": {"Mn": 4.1}}, "structure": {"cell": {"a": 6.129, "b": 6.282, "c": 8.732}, "sites": [["Mg", "4c", 0.25, 0.25, 0.25], ["Mn", "4e", 0, 0.25, 0.6386], ["Sn", "4a", 0, 0, 0], ["O", "8h", 0, 0.0236, 0.2323], ["O", "8i", 0.2277, 0.25, 0.0063]], "relaxed_in": "r²SCAN+U (U = 1.7 eV on Mn)", "starting_structure": "a guess, made by putting other elements into another crystal's structure, and relaxing or resizing it with learned potentials"}, "ground_state": {"method": "r²SCAN+U", "program": "dft", "energy_above_hull_meV_per_atom": 0, "band_gap_eV": 1.99, "band_gap_with_spin_orbit_eV": 1.99, "magnetic_order": "antiferromagnetic"}, "notes_on_the_results": {"notes": ["Spin–orbit coupling doesn't change the gap in r²SCAN+U on this structure, and so is taken not to change HSE06's."]}, "run_times": {"this_property": ["HSE06 single point with band energies (14 atoms, 48 k-points, bands at 4 k-points, spin-polarised): 47 s on 16 vCPUs (AMD EPYC)."]}}